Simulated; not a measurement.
{"formula": "Bi2Ge3O9", "space_group": "P6_3/m", "property": "the elastic constants, and the bulk, shear and Young's moduli", "method": {"name": "small strains, starting from the crystal as relaxed in PBE", "program": "our DFT code", "run_in": "PBE", "as_run": ["Our DFT code strained the relaxed crystal, in PBE."], "in_general": "The cell is strained slightly along each independent direction, its atoms are relaxed, and the elastic constants are read from the stresses, in the ground state's own method and magnetic order. The moduli are Hill's means for a dense polycrystal at 0 K. They say how a perfect crystal gives at first, and nothing of when it yields or breaks. Our DFT code, VASP or ABINIT gives the forces and stresses, and our own scripts fit the constants to them. Outside our DFT code they also relax the atoms, and they correct VASP's stress for its cutoff."}, "notes": ["Our DFT code strained the relaxed crystal, in PBE."], "structure": {"cell": {"a": 7.098, "c": 10.199}, "sites": [["Bi", "4f", "1/3", "2/3", 0.0176], ["Ge", "6h", 0.2887, 0.0693, 0.25], ["O", "6h", 0.0625, 0.7963, 0.25], ["O", "12i", 0.0732, 0.6477, 0.6053]], "relaxed_in": "PBE", "starting_structure": "a measured one from the Crystallography Open Database"}, "values": {"bulk_modulus_in_GPa": 37, "shear_modulus_in_GPa": 28, "Young's_modulus_in_GPa": 68}, "notes_on_the_results": {"notes": ["Elastic constants in GPa (atoms relaxed under strains of about 1%, x along a and y in the plane of a and b): C₁₁ = 85.5, C₁₂ = 10.9, C₁₃ = 20.2, C₃₃ = 60.2, C₄₄ = 24.3.", "A polycrystal, by Hill's mean: bulk modulus 36.9 GPa, shear modulus 28.4 GPa, Young's modulus 67.9 GPa, Poisson's ratio 0.19."]}, "run_times": {"this_calculation": ["Our DFT code, PBE relaxation in a fixed cell for the elastic constants, 5 runs (28 atoms, 48 k-points): from 6 s (1 step) to 34 s (5 steps) on 16 vCPUs, summing to 1.7 min."]}}